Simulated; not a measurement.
{"formula": "CaIrB", "space_group": "P-6m2", "property": "orbital make-up of the electronic states", "method": {"name": "r²SCAN, with Löwdin's projections of the states", "program": "our DFT code", "known_error": "In our tests on 61 crystals, our DFT code and VASP agreed within 0.05 eV on a centre and 1 point on a share nine times in ten, but another choice of orbitals often changes a share by 10 to 60% of itself, and typically moves a centre by 0.1 eV, or by 0.3 for an early metal's d and 0.7 for a metal's p."}, "notes": ["Our DFT code projects the states on free atoms' orbitals, made orthogonal by Löwdin's method, and our own script averages over energy, so counts and shares are approximate.", "A shell's centre is the mean energy of the middle 80% of its filled states, over all its element's atoms, and its marks are the means around their 10% and 90% points. Its count includes its share of the bonds, so a formally empty shell has one too.", "Energies are from the Fermi level, and states are counted down to −12 eV, or −17 for B 2p. A shell may have gaps between its marks, so its centre is a mean and needn't be a level. Weight in a distant band can pull a mark far out, and the centre too.", "Densities of states are of both spins, and are converged to about 5%, except beside narrow peaks and in dips. Those at the Fermi level are averaged over about 0.1 eV, so beside a steep edge they take in its tail.", "The rest of the states lies in shells that aren't named, such as most elements' outer s, or in no orbital, as between the atoms. Most metals' empty p shells aren't projected on, so their neighbours' counts and shares take in part of that weight.", "The empty d shell of Ca is projected on for the shares, and not for the counts.", "The d shell of Ca is wide enough to take in part of the neighbours' states, so its weight at the Fermi level can be too high.", "These states are calculated without spin–orbit coupling, which would split Ir 5d."], "caution": "The crystal's structure or ground state is in some doubt; see the notes after the results.", "structure": {"cell": {"a": 3.578, "c": 4.536}, "sites": [["Ca", "1a", 0, 0, 0], ["Ir", "1d", "1/3", "2/3", 0.5], ["B", "1f", "2/3", "1/3", 0.5]], "relaxed_in": "r²SCAN", "starting_structure": "a calculated one from the Alexandria database"}, "values": {"filled_shells": {"Ir 5d": {"electrons_per_atom": 8.1, "centre_eV": -3.51, "lower_mark_eV": -5.9, "upper_mark_eV": -2.1}, "B 2p": {"electrons_per_atom": 2.6, "centre_eV": -4.11, "lower_mark_eV": -5.6, "upper_mark_eV": -1.2}}, "states_at_the_fermi_level_per_eV_per_atom": 0.36, "mean_states_per_eV_per_atom_in_ranges_from_the_fermi_level": {"−1.5 to 0 eV": 0.26, "−0.3 to 0 eV": 0.28, "0 to 0.3 eV": 0.4, "0 to 1.5 eV": 0.52}, "shares_at_the_fermi_level_percent": {"Ca 3d": 27, "Ir 5d": 26, "B 2p": 23, "the rest": 24}, "states_at_the_fermi_level_per_eV_per_atom_of_its_element": {"Ca 3d": 0.28, "Ir 5d": 0.28, "B 2p": 0.24}}, "ground_state": {"method": "r²SCAN", "program": "our DFT code", "energy_above_hull_meV_per_atom": 40, "magnetic_order": "none"}, "notes_on_the_results": {"notes": ["Within 1.5 eV of the Fermi level the density of states, per eV and atom and averaged over about 0.1 eV, is highest (0.63) at +0.75 eV. Within 1.5 eV of the Fermi level it is lowest (0.23) at −1.45 eV.", "The remaining notes are on the crystal's structure and ground state.", "Another structure of this formula, one from Alexandria in space group Cmce, lies 23 meV per atom below the crystal."]}, "run_times": {"this_property": ["Our DFT code, r²SCAN single point with density of states, 2 runs (3 atoms, 968 k-points, 6,615-point k-mesh for the density of states): 22 to 27 s each on 4 vCPUs (Intel Xeon).", "Of these, the runs added for the analysis of the shells (methods run: r²SCAN) used 88 vCPU-seconds.", "Of these, the runs added for the analysis of the Fermi level (methods run: r²SCAN) used 1.8 vCPU-minutes.", "A calculation may also rest on runs that weren't added for it."]}}